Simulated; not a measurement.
{"formula": "TiS2Cl2", "space_group": "C2/m", "property": "refractive index and optical absorption", "method": {"name": "r²SCAN+rVV10 by independent particles, moved to HSE06's gap, without excitons, local fields, phonons or spin–orbit coupling", "program": "dft", "known_error": "In our tests on 54 crystals with direct gaps over 1.2 eV, it missed the refractive index measured below the gap by 3% on average, while Abbe numbers were about a quarter too high, and absorption near the edge was often only half the measured."}, "notes": ["Local fields would lower the index and the absorption most for light polarised perpendicular to its layers. In our tests on four layered semiconductors, that index less the one within the layers was 0.2 to 0.6 too high, so a large birefringence may be half the real one, and a small one many times too small or of the wrong sign.", "The onsets share the error of HSE06's gap. We have no test on such crystals, and in our tests on other compounds of early transition metals HSE06 was usually wider than the measured gap, mostly an edge of absorption, by 0.4 to 1.0 eV.", "Coordinates of k are in the reciprocal axes of the conventional cell."], "caution": "Some of these results are doubtful; see the notes after them.", "structure": {"cell": {"a": 6.213, "b": 11.277, "c": 6.584, "beta": 113.09}, "sites": [["Ti", "4g", 0, 0.1434, 0], ["S", "4i", 0.1448, 0, 0.3176], ["S", "4i", 0.324, 0, 0.1199], ["Cl", "8j", 0.2718, 0.2874, 0.2338]], "relaxed_in": "r²SCAN+rVV10", "starting_structure": "a calculated one from the Alexandria database"}, "values": {"refractive_index_at_long_wavelengths": 2.43, "electronic_permittivity": 5.89, "refractive_index_at_589_nm": 2.66, "refractive_index_at_589_nm_by_polarisation": {"at 17° from c": 2.5, "at 40° from a": 2.68, "along b": 2.79}, "birefringence_at_long_wavelengths": 0.157, "birefringence_at_589_nm": 0.285, "abbe_number": null, "onset_of_direct_absorption_at_1_per_μm_eV": 2.04, "onset_above_band_gap_eV": 0.09, "onset_of_direct_absorption_at_10_per_μm_eV": 3.27, "direct_absorption_at_589_nm_per_μm": 1.5, "efficiency_of_an_ideal_solar_cell_0.5_μm_thick_by_direct_absorption_percent": 19.1}, "ground_state": {"method": "r²SCAN+rVV10", "program": "dft", "energy_above_hull_meV_per_atom": 9, "magnetic_order": "none"}, "notes_on_the_results": {"notes": ["Every transition is moved up by 0.87 eV, which makes the least direct gap 1.97 eV, as in HSE06. The band gap in HSE06 is 1.94 eV, and without phonons nothing is absorbed between the two.", "The transition across r²SCAN+rVV10's least direct gap, at a point near k = (0.5, 0, −0.57), is forbidden or nearly so: its Kane energy 2|p|²/m is under 0.01 eV. The first transition at that point whose mean Kane energy is 1 eV or more lies 2.39 eV higher.", "Some polarisation reaches 1 per μm at 2.01 eV, and each has done so by 2.25 eV. But they don't all reach it at once until 3.01 eV.", "Up to 9 eV, the mean ε₂, smoothed by 0.1 eV, has peaks of 7.7 at 4.2 eV and 8.1 at 4.8 eV.", "Light of 589 nm lies above the direct gap, so the index there is the real part of a complex one, which we haven't tested and which can change fast with the wavelength. The mean index rises by 0.1573 from 656 to 486 nm, for an Abbe number of 10.5, which doesn't count, since the crystal absorbs at or near those wavelengths.", "Sunlight (AM1.5G) offers 15.9 mA/cm² above the band gap of 1.94 eV, of which a film 500 nm thick on a mirror, with no reflection at its front, absorbs 12.6. With only the radiative loss of a perfect absorber with that gap, a film's efficiency would be 19.1%.", "The remaining notes are on the crystal's structure and ground state.", "At its size, the gap in r²SCAN+rVV10 is typically 20 to 40% too narrow, by our tests, and can be under half the real one."]}, "run_times": {"this_property": ["HSE06 single point with band energies (10 atoms, 80 k-points, bands at 8 k-points): 27 s on 16 vCPUs (Intel Xeon).", "r²SCAN+rVV10 single point with independent-particle optics (10 atoms, 100 k-points, 89 bands, k·p interpolation between the k-points): 61 s on 4 vCPUs (Intel Xeon).", "r²SCAN+rVV10 single point with independent-particle optics (10 atoms, 100 k-points, 1 k-point for the optics, 25 empty bands): 36 s on 4 vCPUs (Intel Xeon).", "Together these used 14 vCPU-minutes."]}}